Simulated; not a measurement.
{"formula": "Rh2WO6", "space_group": "P4_2/mnm", "property": "surface energy and work function", "of": {"face": "(1 1 0)", "termination": "O (out of 3 O), with 2 O (out of 3 O) at 0.68 Å and Rh4W2O6 at 1.96 Å beneath it as cut"}, "method": {"name": "r²SCAN on a slab", "program": "dft", "known_error": "In our r²SCAN tests, work functions were 0.2 eV too low on average and up to 0.7 (37 faces of 16 crystals), and five elements' mean surface energies within 21% of measurement; compounds' are untested."}, "notes": ["The surface stress is rough: in our test on one face of a metal, it went from 0.8 to 1.9 N/m with the mesh and the thickness.", "The cut isn't flat, but goes round some atoms.", "The cut breaks 13.5 Rh–O (1.99 to 2.01 Å) bonds per nm², for the two new faces together.", "The slab is bare and stoichiometric. A learned potential (PET-OMat) chose its cut and starting positions, from which r²SCAN relaxed it. A reconstruction may have been missed, and no other thickness was tried.", "The values leave out spin–orbit coupling."], "caution": "The crystal's structure or ground state is in some doubt; see the notes after the results.", "structure": {"cell": {"a": 4.619, "c": 9.093}, "sites": [["Rh", "4e", 0, 0, 0.3318], ["W", "2a", 0, 0, 0], ["O", "4f", 0.2999, 0.2999, 0], ["O", "8j", 0.3041, 0.3041, 0.344]], "relaxed_in": "r²SCAN", "starting_structure": "a calculated one from the Materials Cloud three-dimensional crystals database, as copied in the data set Massive Atomic Diversity", "slab": {"atoms": 72, "thickness_A": 13.1, "surface_cell": {"a": 6.53, "b": 9.09, "gamma": 90.0}}}, "values": {"surface_energy_J_per_m2": 1.38, "work_function_eV": 6.21, "tensile_surface_stress_averaged_over_directions_N_per_m": 1.0, "outer_atoms_move_out_from_slab_middle_A": {"O": 0.03}}, "ground_state": {"method": "r²SCAN", "program": "dft", "energy_above_hull_meV_per_atom": 0, "magnetic_order": "none"}, "notes_on_the_results": {"notes": ["Another cut of this face gives 1.32 J/m².", "The remaining notes are on the crystal's structure and ground state.", "The ground state's bands, in r²SCAN, touch or overlap only slightly, and that functional can close a real gap."]}, "run_times": {"this_property": ["The learned potential PET-OMat, first guess at the structure, which DFT may not use (18 atoms): 13 s on 4 vCPUs (AMD EPYC).", "The learned potential PET-OMat, screening and relaxations of candidate slabs, 3 runs (at most 112 atoms): from 58 s (1 face) to 7.2 min (13 faces) on 16 vCPUs (AMD EPYC), summing to 10 min.", "r²SCAN relaxation in a fixed cell, 4 runs (cell with vacuum): from 20 s (36 atoms, 64 k-points, 5 steps) to 74 s (72 atoms, 24 k-points, 8 steps) on 16 vCPUs (AMD EPYC), summing to 3.9 min.", "r²SCAN single point, 7 runs: from 12 s (18 atoms, 1,152 k-points) to 75 s (72 atoms, 54 k-points, cell with vacuum) on 16 vCPUs (AMD EPYC), summing to 5.0 min.", "r²SCAN single point with band energies (36 atoms, 144 k-points, bands at 17 k-points, cell with vacuum): 31 s on 16 vCPUs (AMD EPYC).", "Together these used 5.3 vCPU-hours.", "These runs were for 4 cuts of its faces together."]}}